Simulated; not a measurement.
{"material": "amorphous SiO₂/largely crystalline HfO₂ with an oxide layer of Y", "family": "dipole layers between amorphous silica and largely crystalline hafnia", "design": {"dopant": "Y", "codopant": null, "share": 50}, "added_cations_1e14_per_cm2": {"Y": 7.26}, "method": "Learned potentials made this structure. NEP89 quenched the two films, and PET-MAD relaxed them, and then, with every mass set to 25 u, melted the middle of the stack at 5000 K, held it at 3200 K for 4.5 ps, cooled it to 1400 K in 9 ps and then to 100 K, and relaxed it. r²SCAN at 500 eV (PAW, Γ point, dipole correction) then relaxed it for up to 12 steps, towards 0.12 eV/Å. Atoms tagged 0 stayed where the potentials put them, and those tagged 2 moved as one body. The undoped stacks' and crystalline oxides' values were calculated beforehand in the DFT code, with the same PAW files. A threshold shift is the vacuum step of a blank, which is the same stack with a layer of HfO₂, less this stack's.", "check_against_measurements": "This method missed its check: for six elements, differences between mean shifts were 0.32 V off, where 0.25 was allowed and predicting no change gives 0.44. That supports a large change's direction, and not its size. The other quantities are unchecked. Measured with Y alone, in other stacks: −0.14 V for 0.1 nm of its oxide, and −0.22 V for 0.7 nm (Zheng et al., IEEE Transactions on Electron Devices, 2022).", "limits": "There is no silicon channel, gate metal or fixed charge, and the layer was put at the interface by hand. The potentials have no explicit long-range electrostatics. PET-MAD's energies favour large dipoles more than r²SCAN's do, so it probably exaggerates differences between layers. The slab's free faces can set its gap. The melt's height is fixed by an assumed volume for each oxide, which the added thickness mostly repeats.", "note": "This is one small glass. Its step scatters from glass to glass by 0.6 to 1.2 V, depending on the layer, so only the mean of many is a prediction. A state's shares are as the DFT code divides it among the atoms, and another division would give other shares.", "zero_of_the_shifts": "The blank only adds HfO₂ to HfO₂, which should shift nothing, yet its vacuum step lies 0.26 ± 0.05 V from that of the stack with no layer, for an unknown cause. So the zero of these shifts is unsure by about that much, and those from the blank were mostly more negative than the measured ones.", "threshold_shift_of_all_cells_V": {"mean": -0.468, "standard_error": 0.07, "cells": 128, "mean_from_the_stack_with_no_layer": -0.203}, "r2SCAN": {"vacuum_step_hafnia_less_silica_eV": -1.22, "slab_gap_eV": 4.029, "highest_filled_state_shares": {"O": 0.94, "Si": 0.0, "Hf": 0.04, "Y": 0.02}, "lowest_empty_state_shares": {"O": 0.4, "Si": 0.0, "Hf": 0.6, "Y": 0.0}, "threshold_shift_V": -0.324, "largest_force_left_eV_per_angstrom": 0.116, "dopants": {"Y": {"effective_coordination_number": 5.11, "oxygen_bond_angstrom": 2.255, "share_of_its_oxygens_on_Si": 0.59, "share_of_its_oxygens_on_Hf": 0.5}}, "Si_O_Si_bridges": 38, "oxygens_on_one_Si": 20, "O_O_bonds": 0}, "structure_from_the_learned_potentials": {"cell_angstrom": [10.5, 10.5, 29.0], "elements": "O Si Si Si O O O Si O O O O O O O Si O O Si Si O O Si O O Si O O Si O Si O Si O Si O O O Si O O O O O Si Si O O O Si O O O O Si O O Si O O O O O Si O Si O Si Si Si O O O O O Hf O Hf O O Hf Hf Hf Hf Hf O O O Hf O O O O Hf O Hf O O O O O O O O O O O O O Hf O Hf Hf O Hf Hf O O O O Hf Hf O O O Hf O O Hf O Hf Hf Hf O O O Hf O O O O Hf O O O Y O Y Y Y Y O O Y O Y O O Y O O O O O", "tags": "11101010011010101100010010001110100001111110111101101010100001010011101011112111111121212122222122121222122212212221111121112221112222112212212111111111111111111111", "positions_angstrom": [[9.984, 8.276, 12.631], [6.722, 9.205, 10.39], [0.499, 9.255, 11.763], [6.634, 8.382, 7.316], [10.19, 0.656, 17.128], [3.826, 2.789, 8.631], [7.684, 8.217, 11.298], [9.465, 2.589, 8.083], [0.504, 2.255, 7.62], [5.012, 7.395, 13.053], [0.606, 8.518, 10.3], [0.215, 10.23, 7.577], [5.193, 8.708, 10.877], [9.564, 5.928, 5.896], [9.113, 4.286, 15.483], [0.152, 10.073, 5.942], [10.229, 0.215, 11.605], [7.785, 4.119, 10.974], [8.408, 1.641, 5.647], [4.251, 2.934, 7.091], [5.741, 6.997, 7.318], [2.622, 10.318, 16.635], [5.97, 5.375, 7.238], [7.142, 5.053, 6.175], [5.937, 6.089, 10.904], [5.689, 0.572, 5.909], [8.088, 7.968, 6.772], [10.138, 7.206, 8.207], [0.06, 1.57, 10.721], [1.392, 5.782, 12.298], [6.475, 4.681, 10.29], [8.391, 1.663, 7.282], [3.872, 2.954, 10.24], [6.766, 9.087, 8.758], [2.854, 0.858, 5.954], [1.548, 0.157, 5.282], [4.211, 0.313, 5.239], [1.272, 1.001, 9.785], [0.135, 7.066, 9.718], [3.013, 0.9, 14.324], [5.415, 3.437, 10.661], [8.478, 6.253, 13.252], [2.93, 4.184, 10.718], [4.683, 4.481, 6.792], [8.812, 7.289, 12.024], [4.836, 7.772, 14.619], [1.893, 9.299, 12.578], [9.366, 2.051, 9.65], [3.076, 2.492, 6.029], [3.763, 0.138, 15.564], [1.351, 6.001, 9.678], [6.43, 4.784, 8.674], [9.513, 6.475, 10.772], [9.149, 4.119, 7.687], [4.912, 7.194, 11.456], [2.651, 0.53, 7.565], [3.59, 6.973, 15.254], [9.586, 7.378, 6.673], [9.504, 0.503, 5.248], [8.792, 3.213, 5.248], [6.974, 1.133, 5.058], [3.608, 1.597, 11.003], [6.045, 9.573, 6.403], [8.861, 2.718, 14.956], [5.433, 1.809, 6.945], [8.686, 4.574, 6.193], [6.92, 0.208, 10.797], [10.334, 7.901, 16.446], [2.276, 5.632, 10.953], [1.196, 0.878, 8.198], [1.051, 4.919, 14.65], [10.424, 8.464, 5.776], [10.107, 3.057, 18.158], [1.687, 10.255, 19.376], [6.792, 2.823, 18.202], [8.534, 1.561, 18.167], [10.155, 1.316, 22.127], [1.171, 1.517, 18.385], [6.141, 7.348, 15.453], [6.535, 7.778, 18.31], [6.491, 9.098, 19.781], [10.067, 4.16, 19.861], [8.332, 6.752, 18.371], [1.472, 6.554, 18.584], [6.655, 5.094, 23.515], [1.236, 2.675, 20.204], [4.906, 9.046, 23.88], [3.107, 2.286, 18.524], [4.906, 7.678, 22.409], [4.971, 2.74, 20.322], [3.15, 3.844, 21.929], [6.654, 6.562, 22.121], [10.158, 3.844, 21.932], [10.154, 5.093, 23.518], [3.153, 1.315, 22.124], [10.33, 9.35, 19.843], [4.902, 3.797, 23.88], [1.407, 9.043, 23.881], [7.914, 2.882, 13.633], [10.154, 6.563, 22.125], [1.372, 7.875, 20.275], [1.407, 3.796, 23.892], [1.404, 0.986, 23.942], [8.404, 0.99, 23.941], [5.584, 1.451, 13.099], [8.401, 6.241, 23.939], [6.662, 3.842, 21.932], [4.906, 0.988, 23.934], [4.856, 4.983, 19.123], [4.905, 2.428, 22.408], [6.662, 9.092, 21.926], [3.23, 8.946, 19.803], [1.404, 7.678, 22.407], [1.404, 6.24, 23.939], [8.405, 7.68, 22.407], [0.732, 4.321, 16.517], [8.2, 5.358, 19.866], [0.998, 6.738, 16.447], [2.368, 4.886, 17.759], [10.149, 5.559, 18.246], [10.155, 10.34, 23.512], [3.115, 3.892, 19.69], [1.466, 5.199, 20.096], [7.142, 5.539, 17.294], [3.156, 6.564, 22.125], [6.657, 10.343, 23.511], [10.157, 9.092, 21.925], [8.475, 8.204, 20.099], [6.615, 4.011, 19.779], [8.412, 2.788, 20.228], [1.404, 2.431, 22.416], [8.407, 2.432, 22.414], [3.154, 10.339, 23.511], [8.41, 3.798, 23.891], [8.865, 7.221, 16.298], [7.16, 0.163, 18.675], [3.154, 5.092, 23.516], [6.658, 1.314, 22.122], [4.732, 10.209, 19.572], [4.906, 6.24, 23.942], [8.408, 9.046, 23.882], [7.525, 5.779, 15.269], [3.154, 9.091, 21.924], [8.002, 1.877, 16.03], [3.213, 7.594, 18.302], [5.109, 1.425, 18.402], [0.33, 8.854, 15.274], [7.088, 2.11, 11.679], [6.004, 2.452, 14.913], [10.229, 4.338, 12.95], [1.644, 7.035, 14.238], [4.914, 7.852, 20.389], [9.764, 0.647, 19.545], [4.949, 6.39, 17.406], [6.026, 4.59, 15.024], [3.927, 0.146, 12.447], [4.967, 1.008, 16.22], [1.462, 2.512, 16.51], [0.9, 0.609, 15.292], [0.334, 2.822, 11.639], [10.263, 2.25, 14.364], [10.292, 8.232, 18.084], [4.496, 9.384, 14.688], [3.43, 6.772, 11.051]]}, "structure_after_r2SCAN": {"cell_angstrom": [10.5, 10.5, 29.0], "elements": "O Si Si Si O O O Si O O O O O O O Si O O Si Si O O Si O O Si O O Si O Si O Si O Si O O O Si O O O O O Si Si O O O Si O O O O Si O O Si O O O O O Si O Si O Si Si Si O O O O O Hf O Hf O O Hf Hf Hf Hf Hf O O O Hf O O O O Hf O Hf O O O O O O O O O O O O O Hf O Hf Hf O Hf Hf O O O O Hf Hf O O O Hf O O Hf O Hf Hf Hf O O O Hf O O O O Hf O O O Y O Y Y Y Y O O Y O Y O O Y O O O O O", "tags": "11101010011010101100010010001110100001111110111101101010100001010011101011112111111121212122222122121222122212212221111121112221112222112212212111111111111111111111", "positions_angstrom": [[10.005, 8.347, 12.594], [6.739, 9.313, 10.357], [0.508, 9.335, 11.723], [6.634, 8.382, 7.316], [10.101, 0.926, 16.942], [3.826, 2.789, 8.631], [7.699, 8.345, 11.269], [9.465, 2.589, 8.083], [0.504, 2.255, 7.62], [4.863, 7.544, 12.963], [0.573, 8.607, 10.254], [0.215, 10.23, 7.577], [5.211, 8.845, 10.841], [9.564, 5.928, 5.896], [9.002, 4.486, 15.412], [0.152, 10.073, 5.942], [10.254, 0.309, 11.639], [7.812, 4.236, 10.939], [8.408, 1.641, 5.647], [4.251, 2.934, 7.091], [5.741, 6.997, 7.318], [2.514, 10.584, 16.526], [5.97, 5.375, 7.238], [7.142, 5.053, 6.175], [5.941, 6.197, 10.883], [5.689, 0.572, 5.909], [8.088, 7.968, 6.772], [10.138, 7.206, 8.207], [0.087, 1.639, 10.711], [1.439, 5.916, 12.205], [6.479, 4.776, 10.288], [8.391, 1.663, 7.282], [3.885, 3.05, 10.226], [6.766, 9.087, 8.758], [2.854, 0.858, 5.954], [1.548, 0.157, 5.282], [4.211, 0.313, 5.239], [1.266, 0.998, 9.783], [0.139, 7.13, 9.706], [2.938, 1.073, 14.172], [5.429, 3.52, 10.659], [8.404, 6.385, 13.189], [2.987, 4.325, 10.64], [4.683, 4.481, 6.792], [8.8, 7.404, 11.988], [4.737, 7.953, 14.521], [1.912, 9.331, 12.513], [9.364, 2.077, 9.655], [3.076, 2.492, 6.029], [3.66, 0.347, 15.445], [1.348, 6.072, 9.61], [6.43, 4.784, 8.674], [9.523, 6.549, 10.775], [9.149, 4.119, 7.687], [4.891, 7.322, 11.367], [2.651, 0.53, 7.565], [3.509, 7.159, 15.186], [9.586, 7.378, 6.673], [9.504, 0.503, 5.248], [8.792, 3.213, 5.248], [6.974, 1.133, 5.058], [3.545, 1.731, 11.014], [6.045, 9.573, 6.403], [8.738, 2.952, 14.836], [5.433, 1.809, 6.945], [8.686, 4.574, 6.193], [6.967, 0.324, 10.687], [10.223, 8.164, 16.266], [2.311, 5.757, 10.866], [1.196, 0.878, 8.198], [0.876, 5.169, 14.504], [10.424, 8.464, 5.776], [10.022, 3.334, 17.968], [1.583, 10.541, 19.21], [6.697, 3.116, 18.007], [8.436, 1.839, 17.993], [10.052, 1.626, 21.925], [1.091, 1.782, 18.203], [6.072, 7.567, 15.311], [6.447, 8.082, 18.116], [6.391, 9.389, 19.583], [9.96, 4.446, 19.671], [8.237, 7.043, 18.216], [1.367, 6.839, 18.408], [6.552, 5.405, 23.314], [1.147, 2.966, 20.008], [4.803, 9.357, 23.678], [3.015, 2.575, 18.331], [4.803, 7.989, 22.208], [4.88, 3.035, 20.121], [3.048, 4.154, 21.728], [6.552, 6.872, 21.919], [10.055, 4.154, 21.731], [10.051, 5.403, 23.317], [3.05, 1.625, 21.923], [10.228, 9.644, 19.648], [4.799, 4.107, 23.678], [1.304, 9.353, 23.68], [7.797, 3.148, 13.522], [10.051, 6.873, 21.924], [1.261, 8.168, 20.077], [1.304, 4.106, 23.69], [1.301, 1.296, 23.74], [8.302, 1.3, 23.739], [5.6, 1.527, 12.988], [8.298, 6.551, 23.737], [6.559, 4.152, 21.731], [4.803, 1.298, 23.732], [4.747, 5.282, 18.965], [4.802, 2.738, 22.207], [6.559, 9.402, 21.725], [3.13, 9.229, 19.605], [1.301, 7.988, 22.205], [1.301, 6.55, 23.738], [8.302, 7.99, 22.206], [0.617, 4.564, 16.371], [8.113, 5.654, 19.714], [0.894, 7.006, 16.281], [2.253, 5.144, 17.607], [10.04, 5.839, 18.081], [10.052, 10.65, 23.311], [3.004, 4.181, 19.494], [1.354, 5.497, 19.927], [7.04, 5.796, 17.194], [3.054, 6.874, 21.923], [6.554, 10.653, 23.31], [10.054, 9.402, 21.724], [8.374, 8.493, 19.914], [6.514, 4.318, 19.569], [8.309, 3.077, 20.027], [1.301, 2.741, 22.214], [8.304, 2.742, 22.212], [3.051, 10.65, 23.31], [8.307, 4.108, 23.689], [8.765, 7.464, 16.127], [7.063, 0.461, 18.506], [3.051, 5.402, 23.315], [6.555, 1.624, 21.92], [4.627, 10.484, 19.35], [4.804, 6.55, 23.74], [8.305, 9.356, 23.681], [7.426, 5.973, 15.162], [3.051, 9.402, 21.723], [7.87, 2.083, 15.878], [3.104, 7.865, 18.124], [5.02, 1.717, 18.227], [0.234, 9.126, 15.11], [7.127, 2.201, 11.606], [5.868, 2.675, 14.746], [10.162, 4.508, 12.781], [1.574, 7.255, 14.094], [4.812, 8.142, 20.188], [9.686, 0.947, 19.361], [4.852, 6.674, 17.27], [5.912, 4.811, 14.924], [3.93, 0.229, 12.377], [4.871, 1.23, 16.062], [1.377, 2.774, 16.308], [0.798, 0.859, 15.123], [0.376, 2.93, 11.561], [10.123, 2.475, 14.204], [10.18, 8.508, 17.898], [4.39, 9.563, 14.602], [3.439, 6.923, 10.853]]}, "run_times": ["melt and quench of 2 cells with the learned potential PET-MAD, 64 runs (164 atoms): 2,638 to 8,267 s each on 4 vCPUs (AMD EPYC, Intel Xeon).", "r²SCAN relaxation, 128 runs (164 atoms): 107 to 719 s each on 16 vCPUs (AMD EPYC, Intel Xeon).", "HSE06 single point, 4 runs (164 atoms): 399 to 619 s each on 16 vCPUs (AMD EPYC, Intel Xeon)."]}